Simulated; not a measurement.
{"material": "amorphous Al₇₇La₂₃ oxide", "nominal_atomic_percent": {"Al": 30.8, "La": 9.2, "O": 60.0}, "how_its_cells_were_made": "The learned potential PET-MAD-S 1.6 cooled 6 melts of about 100 atoms (starting temperature 3400 to 4200 K) at 74 to 92 K/ps, with its pressure corrected to DFT's, to 45% of their starting temperature, and then to 300 K in a few ps. VASP, in r²SCAN+rVV10 without spin, then relaxed each glass's atoms and volume at 0 K. Springs kept the hot anions from pairing. So fast a quench leaves more disorder than a real glass has, and the composition may really crystallise or unmix.", "cell": "Number 3 of 6. One cell's values scatter about the glass's.", "atoms_in_the_cell": {"Al": 31, "La": 9, "O": 60}, "structure": {"method": "A learned potential's quench, last relaxed in r²SCAN+rVV10 by our DFT code.", "cubic_cell_side_angstrom": 10.798, "positions_angstrom": {"Al": [[1.26, 5.03, 5.19], [2.03, 6.2, 10.44], [7.95, 1.81, 6.33], [5.4, 8.35, 4.63], [5.02, 10.52, 10.07], [2.11, 7.27, 7.49], [8.56, 6.43, 1.76], [7.73, 0.79, 1.35], [9.48, 7.8, 9.83], [7.37, 3.66, 0.67], [7.79, 9.81, 7.01], [2.59, 0.69, 1.08], [3.74, 3.25, 5.18], [4.28, 6.02, 6.32], [5.13, 9.78, 2.11], [6.66, 1.56, 9.09], [8.77, 10.3, 9.71], [6.56, 8.07, 0.1], [5.22, 5.35, 10.16], [5.47, 7.79, 8.17], [8.1, 6.89, 4.26], [8.7, 3.46, 8.5], [0.25, 9.49, 7.51], [10.31, 4.26, 0.24], [7.68, 6.52, 7.37], [1.82, 9.44, 10.18], [0.62, 4.54, 8.1], [10.13, 6.74, 6.77], [6.11, 4.21, 7.44], [10.61, 1.0, 1.3], [0.26, 1.84, 6.75]], "La": [[0.91, 7.36, 2.47], [2.17, 3.8, 2.26], [1.87, 0.37, 4.31], [3.33, 2.97, 9.26], [5.85, 1.57, 3.88], [5.14, 5.9, 2.7], [9.34, 3.3, 3.46], [3.69, 10.56, 7.25], [9.13, 9.84, 4.1]], "O": [[7.79, 0.18, 8.41], [5.96, 4.63, 0.75], [7.0, 7.14, 1.44], [10.69, 1.75, 5.03], [0.67, 9.36, 3.74], [2.95, 2.35, 0.51], [7.8, 5.47, 3.29], [7.17, 8.35, 4.54], [7.37, 2.45, 1.92], [4.56, 4.2, 6.41], [7.73, 2.88, 9.88], [3.85, 0.19, 2.32], [1.04, 0.25, 7.01], [1.52, 5.97, 8.69], [8.67, 6.58, 5.87], [0.62, 7.87, 6.68], [5.04, 6.65, 4.91], [5.14, 9.45, 8.67], [9.4, 2.26, 7.35], [9.31, 0.78, 2.58], [7.85, 4.74, 7.7], [5.93, 6.08, 7.27], [3.92, 1.53, 5.5], [5.86, 6.94, 9.73], [10.24, 9.35, 9.2], [3.24, 10.56, 10.38], [9.32, 7.53, 3.11], [0.33, 5.2, 3.7], [8.77, 4.75, 0.97], [5.33, 9.22, 0.48], [9.28, 6.87, 8.34], [6.77, 2.48, 7.48], [7.66, 2.72, 4.88], [10.56, 2.8, 1.14], [5.33, 4.08, 8.99], [3.87, 7.34, 7.55], [6.7, 10.6, 2.49], [1.9, 8.98, 8.42], [9.8, 7.08, 0.56], [7.41, 0.22, 5.76], [9.15, 0.56, 0.2], [8.0, 8.77, 10.17], [6.5, 0.66, 10.69], [0.97, 5.15, 0.55], [2.46, 6.04, 6.04], [10.15, 4.15, 9.27], [1.86, 7.86, 0.15], [2.83, 5.97, 2.52], [4.49, 3.51, 3.59], [4.55, 9.55, 5.54], [9.48, 9.56, 6.59], [4.8, 8.37, 3.0], [0.99, 10.64, 0.46], [0.04, 5.12, 6.54], [2.08, 3.54, 4.84], [4.89, 1.22, 8.89], [1.33, 2.98, 7.72], [1.38, 1.31, 2.37], [7.07, 8.25, 7.44], [3.52, 5.31, 10.45]]}}, "density": {"method": "The volume that VASP's r²SCAN+rVV10 gave after the learned potential's quench.", "known_error": "It was 4% from the measured density (root mean square) in 45 oxide glasses and dense films.", "g_per_cm3": 4.02}, "thermal_conductivity": {"method": "Calculated by the harmonic theory of Allen and Feldman, in r²SCAN+rVV10 without spin, by our plane-wave PAW DFT code. That relaxed the cell's atoms again at its volume, to 0.003 eV/Å, and found its force constants by perturbation theory, at 500 eV and Γ. They were interpolated to 4×4×4 wavevectors, with the long-ranged forces of the Born charges. A mode's diffusivity sums its couplings to the others by the heat flux, and we gave that sum's delta function a Gaussian's standard deviation of 1.3 meV, which is four spacings of the lower half of the modes. The modes have Bose–Einstein statistics, and the structure is frozen at every temperature. Anharmonicity, the long free paths of sound waves, any electrons' heat and a film's interfaces are left out.", "known_error": "It usually reads low, and it failed its check on films. For about 55 bulk oxide glasses at room temperature, it gave a median 0.8 of the measured value, and 0.65 to 1.1 for eight in ten. About a quarter of those were measured as diffusivities, which we multiplied by our own heat capacities. For 19 oxide and nitride films the median was 0.8 too, but that range was 0.5 to 1.6, and it predicted the changes between one laboratory's films no better than assuming none. In–Zn and In–Ga–Zn oxides read 0.45 to 0.75, and no oxide of Hf or Zr could be checked. Other temperatures are nearly unchecked, and the cold values can be much lower still, as Si₃N₄'s was at 100 K.", "at_300_k_w_per_m_k": 1.05, "along_x_y_and_z_at_300_k_w_per_m_k": [1.16, 1.1, 0.897], "by_temperature_w_per_m_k": {"100 K": 0.441, "150 K": 0.667, "200 K": 0.838, "250 K": 0.963, "300 K": 1.05, "400 K": 1.17, "500 K": 1.24, "600 K": 1.28}}, "dielectric_response": {"method": "Perturbation theory in r²SCAN+rVV10 by our DFT code, on a shifted 2×2×2 mesh, with the ions' part from the harmonic modes at Γ. One soft mode can dominate that part in a cell.", "known_error": "These weren't themselves checked against measurements. In 356 oxide cells both constants were a median 2% above those of a method in VASP, whose static constant erred by about 25% against measured oxides. That one was 1.6 to 1.8 times too high for five of nine films with much La or Zr, and only 0.4 to 0.6 of the four highest measured constants, those of Nb₂O₅, SrTa₂O₆, LaLuO₃ and a bismuth borate.", "electronic_dielectric_constant": 3.13, "static_dielectric_constant": 11.9, "mean_born_charges_e": {"Al": 2.73, "La": 3.9, "O": -2.0}}, "run_times": ["r²SCAN+rVV10 relaxation, perturbation theory with a field and Allen–Feldman sums in our DFT code (100 atoms): 457 s on 16 vCPUs (AMD EPYC)."]}